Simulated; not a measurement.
{"formula": "CaZr4(PO4)6", "space_group": "R-3", "property": "surface energy and band edges", "of": {"face": "(0 1 -1 2)", "terminations": ["Ca, with O at 0.11 Å beneath it as cut", "O, with O at 0.10 Å, O at 1.03 Å, O at 1.14 Å and P2O2 at 1.27 Å beneath it as cut"]}, "method": {"name": "r²SCAN on a slab", "program": "dft"}, "notes": ["The cut breaks 5.0 Zr–O (2.05 to 2.16 Å) and 3.7 Ca–O (2.45 Å) bonds per nm², for the two new faces together.", "The slab's two sides differ, so its energy and stress are their means, and any pair of numbers is in the order of the terminations.", "The slab is bare and stoichiometric. A learned potential (PET-OMat) chose its cut.", "The remaining notes are on the crystal's structure and ground state.", "The gap in r²SCAN is typically 20 to 30% too narrow, by our tests."], "caution": "Some of these results are doubtful; see the notes after them.", "structure": {"cell": {"a": 8.857, "c": 22.641}, "sites": [["Ca", "3a", 0, 0, 0], ["Zr", "6c", 0, 0, 0.1485], ["Zr", "6c", 0, 0, 0.3613], ["P", "18f", 0.0109, 0.293, 0.7469], ["O", "18f", 0.0086, 0.1964, 0.8036], ["O", "18f", 0.0131, 0.8302, 0.917], ["O", "18f", 0.0406, 0.2132, 0.4096], ["O", "18f", 0.042, 0.2088, 0.6932]], "relaxed_in": "r²SCAN", "starting_structure": "a calculated one from the Materials Project", "slab": {"atoms": 105, "thickness_A": 19.0, "surface_cell": {"a": 8.86, "b": 9.12, "gamma": 90.0}}}, "values": {"mean_surface_energy_J_per_m2": null, "ionisation_energy_eV": null, "electron_affinity_eV": null}, "ground_state": {"method": "r²SCAN", "program": "dft", "energy_above_hull_meV_per_atom": 0, "magnetic_order": "none"}, "notes_on_the_results": {"notes": ["As cut, the slab has an electric field inside, from a polar cut or from charge that passes between its sides, and it wasn't relaxed. Another termination of this face needn't have one. Such a field tilts a slab's levels, and makes its energy depend on its thickness. So its figures are unreliable, and none is given as a value."], "on_the_method": {"known_error": "None applies, since it gives no value."}}, "run_times": {"this_property": ["The learned potential PET-OMat, first guess at the structure, which DFT may not use (35 atoms): 11 s on 4 vCPUs (Intel Xeon).", "The learned potential PET-OMat, screening and relaxations of candidate slabs, 4 runs: from 3.9 min (at most 128 atoms, 1 face) to 18 min (at most 200 atoms, 6 faces) on 16 vCPUs (AMD EPYC), summing to 44 min.", "r²SCAN relaxation in a fixed cell, 5 runs (4 k-points, cell with vacuum): from 20 s (70 atoms, 7 steps) to 1.9 min (105 atoms, 15 steps) on 16 vCPUs (AMD EPYC), summing to 4.5 min.", "r²SCAN single point, 10 runs: from 11 s (70 atoms, 4 k-points, cell with vacuum) to 5.5 min (105 atoms, 42 k-points, cell with vacuum) on 16 vCPUs (AMD EPYC), summing to 12 min.", "r²SCAN single point, 3 runs (35 atoms, 36 k-points): 34 to 43 s each on 4 vCPUs (AMD EPYC), summing to 1.9 min.", "r²SCAN single point with band energies, 2 runs (105 atoms, 9 k-points, cell with vacuum): 49 s (bands at 8 k-points) and 2.2 min (bands at 17 k-points) on 16 vCPUs (AMD EPYC).", "r²SCAN single point with band energies (35 atoms, 16 k-points, bands at 1 k-point): 15 s on 4 vCPUs (AMD EPYC).", "HSE06 single point with band energies (35 atoms, 16 k-points, bands at 1 k-point): 30 s on 16 vCPUs (AMD EPYC).", "HSE06 single point, 2 runs (70 atoms, 4 k-points, cell with vacuum): 54 s to 1.7 min each on 16 vCPUs (AMD EPYC).", "Together these used 18 vCPU-hours.", "These runs were for 4 cuts of its faces together."]}}